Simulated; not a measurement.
{"molecule": "WI2", "what": "The cross section and rate for the ionisation of tungsten diiodide by electrons, with its polarisability, in the gas", "formula": "I2W", "about": "Each species is calculated as one molecule in vacuum, in its lowest form found. Molecules are chosen to fill series, and some have never been made.", "series": ["The ions of MI2, in the gas", "The ions of WX2, in the gas", "The ions of WOₙI2, in the gas", "The ions of WIₙ, in the gas"], "method": {"structure": "The lowest form found of the neutral, a quintet, from starts that the learned potential OrbMol-v2 proposed. It was relaxed in ωB97X-D3(BJ), in PySCF.", "cross_section": "The binary-encounter-Bethe (BEB) model of Kim and Rudd (Phys. Rev. A 50, 3954), a formula with no fitted constant, on the binding and kinetic energies of Hartree–Fock orbitals from PySCF 2.15.1. Those are in def2-TZVP. The level with the largest share (82%) of the orbital that ωB97X-D3(BJ)'s ion lacks is moved to ωB97M-V's vertical ionisation energy, as is any that lies above that, and the others keep Hartree–Fock's energies, which are often too deep. The rates depend strongly on those levels, so they're rougher than the peak. It's the total over all the ions that a collision gives, but leaves out excitation followed by autoionisation. Orbitals of like energies are listed together. Atoms beyond Ne have that basis uncontracted, and SBKJC core potentials, after Huo and Kim (Chem. Phys. Lett. 319, 576). Ionisation from those cores is left out.", "on_G₀W₀'s_levels": "The same sum, on ωB97X-D3(BJ)'s orbitals in that basis, with their binding energies from PySCF's G₀W₀ (density-fitted, by analytic continuation), and with no level moved. Each estimates a band of the photoelectron spectrum, without spin–orbit coupling, though beyond about 20 eV a real band often breaks up into satellites. Levels that DFT puts deeper than 40 eV only keep DFT's energies, and are marked so. A level's make-up is Löwdin's, in the free atoms' orbitals. Each spin has levels of its own, which only roughly stand for the ion's multiplets.", "dipole_and_polarisability": "ωB97M-V without its VV10 term, in PySCF, with all electrons in x2c-TZVPPall and diffuse functions. The polarisability is the electronic part alone, from the dipole in small static fields."}, "checks_against_measurements": ["On 1 measured peak cross section of a transition metal's compound, BEB on Hartree–Fock's levels is off by 0.30 Å² (2.0%), but that is too few to judge. BEB on G₀W₀'s levels is off by 9.7%.", "The rates, and the cross sections away from the peak, aren't checked.", "On 23 measured first photoelectron bands of transition metals' compounds (mostly closed shells), G₀W₀ is off by a mean of 0.25 eV (2.6%) and at most 0.7 eV, which passes the limit of 5% that was set beforehand. Their deeper levels aren't checked.", "On 16 measured polarisabilities (of hydrides, halides, three metallocenes and OsO4), ωB97M-V is off by a mean of 0.31 Å³ (3.6%), which passes the limit of 6% that was set beforehand, as do its trends. It had no case like this one, so this counts as unchecked."], "vertical_ionisation_energy_eV": {"ωB97M-V": 7.92, "PBE0-D3(BJ)": 7.75, "r²SCAN-D4": 7.62, "B2GP-PLYP-D3(BJ)": 7.59, "CCSD(T)": 7.65}, "Hartree–Fock_orbitals_[binding_eV,kinetic_eV,electrons]": [[8.8, 27.3, 1, "moved to the ionisation energy"], [9.7, 19.5, 1], [10.3, 20.4, 1], [10.5, 13.0, 4], [10.7, 12.7, 1], [10.7, 32.3, 1], [11.3, 16.8, 1], [11.5, 18.7, 1], [11.8, 36.6, 1], [12.0, 31.9, 1], [12.5, 15.6, 1], [12.9, 31.6, 1], [13.3, 22.3, 1], [24.1, 11.1, 3], [24.4, 10.6, 1], [50.2, 51.3, 1], [51.6, 50.6, 2], [56.9, 49.0, 3], [92.2, 37.0, 1], [96.2, 35.9, 1]], "BEB_cross_section_Å²": {"8 eV": 0.00924, "10 eV": 0.295, "12 eV": 1.7, "15 eV": 4.82, "20 eV": 8.85, "30 eV": 13.1, "50 eV": 15.4, "70 eV": 15.2, "100 eV": 14.0, "200 eV": 10.4, "500 eV": 5.79, "1000 eV": 3.44}, "its_peak": {"eV": 56, "Å²": 15.5}, "BEB_rate_coefficient_for_Maxwellian_electrons_m³_per_s": {"kT = 2 eV": {"value": 8.7e-16, "with_the_methods'_highest_and_lowest_ionisation_energies": [8.7e-16, 9.4e-16]}, "kT = 3 eV": {"value": 6.1e-15, "with_the_methods'_highest_and_lowest_ionisation_energies": [6.1e-15, 6.3e-15]}, "kT = 5 eV": {"value": 3.3e-14, "with_the_methods'_highest_and_lowest_ionisation_energies": [3.3e-14, 3.4e-14]}, "kT = 10 eV": {"value": 1.4e-13, "with_the_methods'_highest_and_lowest_ionisation_energies": [1.4e-13, 1.4e-13]}}, "on_G₀W₀'s_levels": {"G₀W₀_levels_[binding_eV,kinetic_eV,electrons,make-up]": [[7.7, 34.2, 1, "50% I 5p, 49% W 5d"], [8.9, 27.9, 1, "41% W 5d, 38% I 5p"], [9.0, 37.9, 2, "80% W 5d"], [10.1, 13.4, 3, "93% I 5p"], [10.2, 13.4, 2, "95% I 5p"], [10.4, 18.1, 1, "78% I 5p, 21% W 5d"], [10.7, 20.2, 1, "61% I 5p, 31% W 5d"], [10.8, 17.8, 1, "84% I 5p"], [11.1, 19.5, 1, "76% I 5p, 21% W 5d"], [11.1, 23.6, 1, "50% I 5p, 49% W 5d"], [12.0, 16.4, 1, "72% I 5p"], [12.4, 18.9, 1, "65% I 5p"], [20.9, 11.2, 4, "91% I 5s"], [47.4, 50.8, 2, "100% W 5p", "DFT's"], [48.2, 49.9, 1, "99% W 5p", "DFT's"], [50.3, 49.6, 3, "100% W 5p", "DFT's"], [83.8, 37.4, 1, "99% W 5s", "DFT's"], [85.6, 36.9, 1, "99% W 5s", "DFT's"]], "BEB_cross_section_Å²": {"8 eV": 0.0302, "10 eV": 0.538, "12 eV": 2.61, "15 eV": 6.2, "20 eV": 10.5, "30 eV": 15.2, "50 eV": 17.5, "70 eV": 17.2, "100 eV": 15.7, "200 eV": 11.5, "500 eV": 6.39, "1000 eV": 3.78}, "its_peak": {"eV": 54, "Å²": 17.5}, "BEB_rate_coefficient_for_Maxwellian_electrons_m³_per_s": {"kT = 2 eV": 1.2e-15, "kT = 3 eV": 8e-15, "kT = 5 eV": 4.1e-14, "kT = 10 eV": 1.7e-13}, "agreement": "Its first level, at 7.73 eV, is 3% below ωB97M-V's vertical ionisation energy without its spin–orbit shift. Its peak is 13% above that on Hartree–Fock's levels, and its rate at kT = 3 eV is 32% above theirs."}, "in_ωB97M-V": {"dipole_moment_D": 1.42, "mean_polarisability_Å³": 17.7}, "atoms_in_ωB97X-D3(BJ)_Å": "W 0.000 0.000 0.000; I 2.475 -0.708 0.078; I -2.078 -0.364 -1.477", "run_times": ["ωB97X-D3(BJ) relaxations of a neutral species, with its vibrations, and its single points in four functionals and with spin–orbit coupling, and its ions at that structure, its Hartree–Fock orbitals and its dipole in small fields, in PySCF (3 atoms): 636 s on 8 vCPUs (AMD EPYC).", "ωB97X-D3(BJ) single points of a neutral and its cation, with the neutral's Hartree–Fock orbitals and G0W0 levels, in PySCF (3 atoms): 73 s on 4 vCPUs (AMD EPYC)."]}